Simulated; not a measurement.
{"formula": "YRu2GeSi", "space_group": "I4mm", "property": "Mössbauer parameters", "of": {"nucleus": "99Ru"}, "method": {"name": "r²SCAN", "program": "dft", "known_error": "In our tests its isomer shifts missed 11 measured ones by 0.06 mm/s on average, of a range of 1.9."}, "notes": ["The parameters are for atoms at rest. Velocities are for the γ ray of 89.4 keV. The coupling is eQVzz, for the excited level's tabulated quadrupole moment Q of +231 mb (Stone, IAEA, INDC(NDS)-0833, 2021).", "The isomer shift is against Ru metal, from the density at the nucleus by a straight line that is fitted to the measured shifts of 11 sites. Four of those are complex ions, which we calculated in salts of our own choice. We haven't compared this nucleus's calculated couplings with measured ones."], "values": {"sites": {"Ru": {"isomer_shift_mm_per_s": -0.37, "quadrupole_coupling_mm_per_s": 0.43, "Vzz_1e21_V_per_m2": 5.49, "asymmetry": 0.42, "Vzz_axis": "along c"}}}, "structure": {"cell": {"a": 4.199, "c": 9.679}, "sites": [["Y", "2a", 0, 0, 0], ["Ru", "4b", 0, 0.5, 0.2453], ["Ge", "2a", 0, 0, 0.3728], ["Si", "2a", 0, 0, 0.6365]], "relaxed_in": "r²SCAN", "starting_structure": "a calculated one from the Open Quantum Materials Database"}, "ground_state": {"method": "r²SCAN", "program": "dft", "energy_above_hull_meV_per_atom": 0, "magnetic_order": "none"}, "notes_on_the_results": {"notes": ["By Löwdin's projections, Ru's d orbitals hold 7.56 electrons, and dxy + dx²−y² − (dxz + dyz)/2 − dz² is −0.17, with z along the axis of Vzz. These counts move charge from anions to cations, so they compare only between sites with like neighbours, and to about 0.03 electron. A positive imbalance makes Vzz more positive, but uneven p orbitals, which aren't counted, often outweigh it."]}, "run_times": {"this_property": ["r²SCAN single point with electric field gradients, 2 runs (5 atoms): 21 s (2,025 k-points) and 34 s (4,800 k-points) on 4 vCPUs (AMD EPYC).", "r²SCAN single point (5 atoms, 1,125 k-points): 17 s on 4 vCPUs (AMD EPYC).", "Together these used 4.8 vCPU-minutes."]}}